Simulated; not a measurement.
{"material": "amorphous SiO₂/largely crystalline HfO₂ with an oxide layer of 50% Pa and 50% Ta, at 3.6×10¹⁴ cations/cm²", "family": "thinner and thicker dipole layers between amorphous silica and largely crystalline hafnia", "design": {"dopant": "Ta", "codopant": "Pa", "share": 50, "cations": 4}, "added_cations_1e14_per_cm2": {"Pa": 1.81, "Ta": 1.81}, "method": "Learned potentials made this structure. NEP89 quenched the two films, and PET-MAD relaxed them, and then, with every mass set to 25 u, melted the middle of the stack at 5000 K, held it at 3200 K for 4.5 ps, cooled it to 1400 K in 9 ps and then to 100 K, and relaxed it. r²SCAN at 500 eV (PAW, Γ point, dipole correction) then relaxed it for up to 12 steps, towards 0.12 eV/Å. Atoms tagged 0 stayed where the potentials put them, and those tagged 2 moved as one body. The undoped stacks' and crystalline oxides' values were calculated beforehand in the DFT code, with the same PAW files. A threshold shift is the vacuum step of a blank, which is the same stack with a layer of HfO₂, less this stack's. The blank's layer has as many cations as this one. What HSE06 adds to the blank is taken from a blank with eight. No cell was tested for whether bonds still join the silica to the hafnia.", "check_against_measurements": "At this dose the method failed its check. With La, Al and Y, mean shifts from the blank were 0.165 V off, where predicting no shift gives 0.166, though the three came out in the measured order. From the stack with no layer, which wasn't the check's zero, they were 0.05 V off. The measured values were interpolated or scaled from other doses, and the other elements and quantities are unchecked at this one. No measured shift was compared for Pa. Measured with Ta alone, in other stacks: about +0.1 V from a cap of unknown dose (Sato et al., VLSI Symposium 2008).", "limits": "There is no silicon channel, gate metal or fixed charge, and the layer was put at the interface by hand. The potentials have no explicit long-range electrostatics. PET-MAD's energies favour large dipoles more than r²SCAN's do, so it probably exaggerates differences between layers. The slab's free faces can set its gap. The melt's height is fixed by an assumed volume for each oxide, which the added thickness mostly repeats.", "note": "This is one small glass. Its step scatters from glass to glass by 0.6 to 1.2 V, depending on the layer, so only the mean of many is a prediction. A state's shares are as the DFT code divides it among the atoms, and another division would give other shares.", "zero_of_the_shifts": "The blank only adds HfO₂ to HfO₂, which should shift nothing, yet its vacuum step lies 0.21 ± 0.05 V from that of the stack with no layer, for an unknown cause. So the zero of these shifts is unsure by about that much, and those from the blank were mostly more negative than the measured ones.", "threshold_shift_of_all_cells_V": {"mean": -0.216, "standard_error": 0.064, "cells": 125, "mean_from_the_stack_with_no_layer": -0.003}, "r2SCAN": {"vacuum_step_hafnia_less_silica_eV": -2.174, "slab_gap_eV": 3.276, "highest_filled_state_shares": {"O": 0.95, "Si": 0.0, "Hf": 0.05, "Ta": 0.0, "Pa": 0.0}, "lowest_empty_state_shares": {"O": 0.09, "Si": 0.0, "Hf": 0.0, "Ta": 0.0, "Pa": 0.91}, "threshold_shift_V": 1.51, "largest_force_left_eV_per_angstrom": 0.096, "dopants": {"Pa": {"effective_coordination_number": 4.26, "oxygen_bond_angstrom": 2.135, "share_of_its_oxygens_on_Si": 0.38, "share_of_its_oxygens_on_Hf": 0.5}, "Ta": {"effective_coordination_number": 4.59, "oxygen_bond_angstrom": 1.914, "share_of_its_oxygens_on_Si": 0.18, "share_of_its_oxygens_on_Hf": 0.82}}, "Si_O_Si_bridges": 43, "oxygens_on_one_Si": 11, "O_O_bonds": 0}, "structure_from_the_learned_potentials": {"cell_angstrom": [10.5, 10.5, 28.0], "elements": "O Si Si O Si Si O O O O O O O O Si Si O Si O O Si O Si O O O O O O O O O Si Si Si Si O Si O O O O O O O O O Si Si Si O O Si O Si Si Si O O Si O Si O O O O O O O O Si O O O O Hf O Hf Hf O O Hf O O Hf O O O O O O O O O Hf O O O O Hf Hf O Hf Hf Hf O O Hf O Hf O O Hf Hf Hf O Hf O Hf Hf O Hf O O O O O O O O O O O O Hf O O Hf O O Hf Hf O O O O O O Ta O O O O Ta Pa Pa O O", "tags": "00111101010010011110101010000111100000111001111110000100010111100000100121211221211121122222111212121221122221222221121211111112212111122221121211111111111111", "positions_angstrom": [[3.792, 8.636, 7.614], [7.759, 6.128, 5.881], [9.073, 1.0, 9.2], [5.841, 8.861, 12.175], [10.458, 8.747, 8.849], [1.928, 9.68, 11.069], [2.529, 9.743, 5.685], [3.999, 5.213, 9.778], [0.84, 8.974, 7.488], [9.691, 7.332, 8.944], [9.82, 1.981, 8.017], [0.315, 0.647, 5.996], [0.952, 8.785, 10.14], [5.934, 2.507, 5.59], [5.158, 8.145, 8.355], [2.552, 2.523, 14.135], [7.937, 3.543, 11.781], [3.157, 1.216, 9.029], [2.926, 2.092, 12.615], [5.305, 6.587, 7.973], [10.103, 0.929, 12.015], [7.894, 6.068, 7.492], [4.836, 5.325, 11.154], [7.062, 10.428, 5.545], [5.204, 1.548, 11.009], [6.581, 5.103, 5.433], [7.075, 1.338, 7.743], [5.059, 8.904, 5.308], [7.426, 7.683, 5.472], [4.893, 8.35, 9.92], [3.072, 8.857, 11.934], [7.507, 0.963, 9.951], [7.422, 4.249, 10.435], [0.003, 4.905, 6.02], [1.467, 10.311, 6.77], [2.9, 5.617, 5.814], [6.392, 8.9, 7.613], [5.436, 4.038, 5.898], [4.467, 3.952, 11.912], [4.376, 6.647, 11.937], [10.021, 1.383, 10.46], [0.161, 3.307, 5.867], [8.515, 2.015, 5.694], [6.416, 5.461, 10.854], [0.958, 10.475, 12.122], [6.537, 3.261, 9.493], [3.027, 2.551, 9.99], [7.495, 5.812, 15.754], [6.182, 1.695, 9.118], [7.073, 1.446, 6.124], [10.377, 5.223, 7.619], [4.625, 1.343, 8.322], [3.629, 8.592, 5.978], [8.696, 4.92, 9.684], [6.535, 8.962, 5.974], [9.963, 1.967, 6.396], [4.356, 5.309, 8.238], [10.174, 2.245, 12.947], [9.2, 5.596, 5.299], [3.901, 2.52, 11.379], [2.89, 0.048, 10.117], [4.533, 8.201, 11.506], [9.358, 9.942, 8.832], [1.372, 5.433, 5.346], [4.016, 4.548, 5.227], [2.956, 5.472, 7.439], [5.168, 4.098, 7.513], [2.117, 0.875, 7.843], [0.141, 4.139, 16.677], [3.246, 7.139, 5.406], [9.157, 5.873, 8.472], [4.393, 8.536, 15.05], [4.381, 7.425, 22.773], [0.989, 4.091, 19.158], [0.883, 10.24, 22.728], [6.957, 1.59, 15.926], [1.358, 9.224, 15.253], [0.883, 3.62, 21.238], [4.383, 8.871, 21.251], [6.143, 8.546, 17.148], [6.135, 5.035, 20.757], [2.842, 5.002, 18.713], [7.797, 9.213, 19.208], [6.89, 2.131, 13.949], [4.382, 3.619, 21.24], [5.235, 0.608, 16.573], [1.766, 3.952, 14.25], [6.135, 10.285, 20.767], [0.882, 4.985, 22.713], [7.88, 10.239, 22.728], [7.885, 4.986, 22.713], [2.633, 5.034, 20.757], [7.91, 3.958, 19.155], [4.648, 6.111, 18.38], [0.307, 2.185, 16.384], [7.88, 2.181, 22.769], [10.312, 6.736, 18.217], [7.88, 7.426, 22.772], [8.054, 4.826, 14.633], [6.132, 6.281, 22.343], [4.312, 7.182, 16.592], [4.38, 2.179, 22.771], [0.883, 8.873, 21.254], [8.554, 3.195, 13.609], [5.955, 10.145, 18.585], [2.633, 2.505, 20.956], [9.633, 7.758, 20.962], [7.882, 8.872, 21.252], [9.631, 10.285, 20.772], [6.232, 4.738, 18.258], [6.132, 7.758, 20.96], [2.632, 10.286, 20.769], [9.632, 6.28, 22.343], [9.631, 1.038, 22.352], [2.632, 6.281, 22.343], [2.742, 3.9, 16.986], [0.873, 7.96, 16.943], [0.882, 2.182, 22.768], [9.483, 10.221, 18.65], [6.132, 1.034, 22.35], [7.909, 7.34, 15.32], [9.725, 4.929, 18.492], [8.684, 0.177, 12.403], [3.395, 6.061, 15.178], [4.391, 1.014, 18.87], [0.854, 9.316, 18.915], [5.915, 5.819, 16.184], [9.631, 2.506, 20.958], [4.386, 10.237, 22.725], [4.407, 8.992, 19.166], [4.383, 4.985, 22.714], [2.894, 8.822, 17.158], [0.59, 6.598, 15.463], [3.812, 2.337, 15.137], [2.788, 10.197, 18.664], [9.633, 5.034, 20.756], [6.13, 2.506, 20.957], [7.881, 3.62, 21.239], [2.633, 7.76, 20.961], [6.071, 3.11, 17.01], [4.082, 2.286, 17.237], [2.632, 1.036, 22.351], [2.346, 1.078, 17.232], [0.882, 7.426, 22.772], [1.481, 1.45, 14.787], [8.968, 2.154, 15.553], [4.4, 3.667, 18.997], [8.034, 5.461, 17.256], [7.721, 8.97, 16.197], [7.691, 0.34, 17.408], [2.294, 6.433, 17.394], [9.542, 9.083, 16.884], [10.166, 1.444, 18.059], [1.826, 5.225, 15.668], [3.135, 10.092, 14.98], [6.53, 0.32, 12.582], [4.783, 0.325, 13.603], [7.317, 10.169, 14.872]]}, "structure_after_r2SCAN": {"cell_angstrom": [10.5, 10.5, 28.0], "elements": "O Si Si O Si Si O O O O O O O O Si Si O Si O O Si O Si O O O O O O O O O Si Si Si Si O Si O O O O O O O O O Si Si Si O O Si O Si Si Si O O Si O Si O O O O O O O O Si O O O O Hf O Hf Hf O O Hf O O Hf O O O O O O O O O Hf O O O O Hf Hf O Hf Hf Hf O O Hf O Hf O O Hf Hf Hf O Hf O Hf Hf O Hf O O O O O O O O O O O O Hf O O Hf O O Hf Hf O O O O O O Ta O O O O Ta Pa Pa O O", "tags": "00111101010010011110101010000111100000111001111110000100010111100000100121211221211121122222111212121221122221222221121211111112212111122221121211111111111111", "positions_angstrom": [[3.792, 8.636, 7.614], [7.759, 6.128, 5.881], [9.177, 0.998, 9.219], [6.058, 8.823, 12.068], [10.527, 8.711, 8.88], [2.082, 9.602, 11.044], [2.529, 9.743, 5.685], [4.057, 5.203, 9.796], [0.84, 8.974, 7.488], [9.71, 7.324, 8.965], [9.82, 1.981, 8.017], [0.315, 0.647, 5.996], [1.078, 8.704, 10.138], [5.934, 2.507, 5.59], [5.158, 8.145, 8.355], [2.927, 2.394, 14.093], [8.071, 3.42, 11.691], [3.178, 1.182, 9.009], [3.229, 1.887, 12.59], [5.305, 6.587, 7.973], [10.381, 0.978, 11.942], [7.894, 6.068, 7.492], [4.923, 5.286, 11.155], [7.062, 10.428, 5.545], [5.357, 1.509, 10.868], [6.581, 5.103, 5.433], [7.075, 1.338, 7.743], [5.059, 8.904, 5.308], [7.426, 7.683, 5.472], [4.932, 8.32, 9.918], [3.239, 8.832, 11.938], [7.613, 0.968, 9.957], [7.496, 4.203, 10.408], [0.003, 4.905, 6.02], [1.467, 10.311, 6.77], [2.9, 5.617, 5.814], [6.392, 8.9, 7.613], [5.436, 4.038, 5.898], [4.569, 3.884, 11.879], [4.513, 6.61, 11.969], [10.206, 1.424, 10.402], [0.161, 3.307, 5.867], [8.515, 2.015, 5.694], [6.508, 5.402, 10.891], [1.144, 10.456, 12.064], [6.592, 3.259, 9.454], [3.062, 2.498, 10.007], [8.018, 5.722, 15.646], [6.204, 1.686, 9.126], [7.073, 1.446, 6.124], [10.377, 5.223, 7.619], [4.625, 1.343, 8.322], [3.629, 8.592, 5.978], [8.752, 4.91, 9.684], [6.535, 8.962, 5.974], [9.963, 1.967, 6.396], [4.356, 5.309, 8.238], [10.535, 2.306, 12.855], [9.2, 5.596, 5.299], [4.046, 2.453, 11.306], [3.006, -0.022, 10.07], [4.689, 8.156, 11.512], [9.446, 9.923, 8.936], [1.372, 5.433, 5.346], [4.016, 4.548, 5.227], [2.956, 5.472, 7.439], [5.168, 4.098, 7.513], [2.117, 0.875, 7.843], [0.657, 4.035, 16.596], [3.246, 7.139, 5.406], [9.157, 5.873, 8.472], [4.878, 8.436, 14.968], [4.93, 7.337, 22.692], [1.534, 4.016, 19.078], [1.433, 10.151, 22.647], [7.338, 1.44, 15.79], [1.873, 9.117, 15.195], [1.432, 3.532, 21.157], [4.933, 8.783, 21.17], [6.683, 8.427, 17.053], [6.684, 4.946, 20.675], [3.386, 4.936, 18.632], [8.334, 9.122, 19.125], [7.181, 2.014, 13.854], [4.932, 3.531, 21.159], [5.629, 0.464, 16.465], [2.246, 3.867, 14.171], [6.684, 10.196, 20.685], [1.432, 4.897, 22.632], [8.43, 10.151, 22.646], [8.434, 4.898, 22.632], [3.182, 4.945, 20.676], [8.435, 3.86, 19.066], [5.201, 6.001, 18.291], [0.621, 2.108, 16.234], [8.43, 2.093, 22.688], [10.818, 6.638, 18.115], [8.43, 7.338, 22.691], [8.493, 4.764, 14.464], [6.681, 6.193, 22.262], [4.866, 7.085, 16.497], [4.93, 2.091, 22.69], [1.432, 8.785, 21.172], [8.825, 3.11, 13.465], [6.485, 10.022, 18.511], [3.183, 2.416, 20.875], [10.182, 7.67, 20.88], [8.432, 8.784, 21.171], [10.181, 10.197, 20.69], [6.766, 4.613, 18.141], [6.681, 7.67, 20.879], [3.181, 10.198, 20.688], [10.181, 6.192, 22.262], [10.18, 0.95, 22.271], [3.182, 6.193, 22.262], [3.288, 3.843, 16.915], [1.391, 7.867, 16.832], [1.432, 2.093, 22.687], [10.013, 10.104, 18.551], [6.681, 0.946, 22.269], [8.448, 7.245, 15.239], [10.26, 4.833, 18.405], [8.947, 0.291, 12.379], [3.955, 5.921, 15.105], [4.95, 0.911, 18.804], [1.388, 9.227, 18.837], [6.45, 5.726, 16.098], [10.181, 2.418, 20.876], [4.936, 10.149, 22.644], [4.949, 8.876, 19.086], [4.933, 4.897, 22.632], [3.446, 8.754, 17.076], [1.132, 6.496, 15.382], [4.193, 2.168, 15.085], [3.323, 10.093, 18.599], [10.183, 4.945, 20.675], [6.68, 2.418, 20.876], [8.431, 3.532, 21.158], [3.182, 7.671, 20.88], [6.535, 2.972, 16.912], [4.546, 2.192, 17.199], [3.182, 0.948, 22.27], [2.856, 0.97, 17.21], [1.432, 7.337, 22.691], [1.845, 1.356, 14.762], [9.297, 2.109, 15.43], [4.92, 3.572, 18.93], [8.582, 5.29, 17.116], [8.227, 8.898, 16.068], [8.148, 0.205, 17.272], [2.834, 6.369, 17.319], [10.058, 8.999, 16.786], [10.595, 1.349, 17.937], [2.37, 5.128, 15.589], [3.652, 10.028, 15.036], [6.805, 0.274, 12.408], [5.154, 0.246, 13.515], [7.721, 10.047, 14.731]]}, "run_times": ["melt and quench of 2 cells with the learned potential PET-MAD, 64 runs (158 atoms): 1,996 to 6,061 s each on 4 vCPUs (AMD EPYC, Intel Xeon).", "r²SCAN relaxation, 128 runs (158 atoms): 222 to 3,724 s each on 16 vCPUs (AMD EPYC, Intel Xeon).", "HSE06 single point, 4 runs (158 atoms): 370 to 707 s each on 16 vCPUs (AMD EPYC, Intel Xeon)."]}